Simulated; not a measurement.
{"formula": "C7H8BrNO2", "space_group": "P2_1/c", "property": "band gap", "method": {"name": "HSE06, without phonons or spin–orbit coupling, but for the values that name the coupling", "program": "dft", "known_error": ""}, "notes": ["Coordinates of k are in the reciprocal axes of the conventional cell."], "structure": {"cell": {"a": 5.908, "b": 8.238, "c": 16.034, "beta": 97.31}, "sites": [["C", "4e", 0.0304, 0.112, 0.128], ["C", "4e", 0.0802, 0.7099, 0.0165], ["C", "4e", 0.126, 0.2051, 0.9961], ["C", "4e", 0.14, 0.626, 0.0978], ["C", "4e", 0.172, 0.6996, 0.3819], ["C", "4e", 0.183, 0.1163, 0.069], ["C", "4e", 0.2265, 0.7095, 0.9547], ["H", "4e", 0.022, 0.0956, 0.8065], ["H", "4e", 0.037, 0.0639, 0.2555], ["H", "4e", 0.2486, 0.5297, 0.7105], ["H", "4e", 0.2393, 0.209, 0.9479], ["H", "4e", 0.2862, 0.6952, 0.334], ["H", "4e", 0.3415, 0.0486, 0.08], ["H", "4e", 0.3423, 0.0261, 0.6577], ["H", "4e", 0.3839, 0.6406, 0.9639], ["O", "4e", 0.0373, 0.6553, 0.1581], ["O", "4e", 0.309, 0.5217, 0.0999], ["N", "4e", 0.0785, 0.0075, 0.2011], ["Br", "4e", 0.4184, 0.1599, 0.7743]], "relaxed_in": "r²SCAN+rVV10", "starting_structure": "a measured one from the Crystallography Open Database"}, "values": {"band_gap_eV": 3.89, "gap_type": "direct", "valence_top_at": "zone-boundary point k = (0.5, 0, 0)", "conduction_bottom_at": "zone-boundary point k = (0.5, 0, 0)", "least_direct_gap_eV": 3.89, "band_gap_with_spin_orbit_eV": 3.83}, "ground_state": {"method": "r²SCAN+rVV10", "program": "dft", "energy_above_hull_meV_per_atom": 167, "band_gap_eV": 3.08, "magnetic_order": "none"}, "notes_on_the_results": {"notes": ["The gap with spin–orbit coupling is HSE06's, less the 0.06 eV that the coupling takes from the gap in r²SCAN on this structure.", "The remaining notes are on the crystal's structure and ground state.", "Its volume ends 5% smaller than in the measured structure from which it began. The calculation leaves out thermal and zero-point expansion."]}, "run_times": {"this_property": ["HSE06 single point with band energies (76 atoms, 8 k-points, bands at 4 k-points): 34 s on 32 vCPUs (Intel Xeon).", "r²SCAN single point, 2 runs (76 atoms): 16 s (12 k-points) and 44 s (60 k-points) on 16 vCPUs (Intel Xeon).", "r²SCAN single point with band energies, 3 runs (76 atoms, 12 k-points): from 20 s (bands at 20 k-points) to 37 s (bands at 63 k-points) on 16 vCPUs (Intel Xeon), summing to 78 s.", "r²SCAN+SOC single point with band energies (76 atoms, 12 k-points, with a search for the band edges over many further k-points): 36 s on 16 vCPUs (Intel Xeon).", "Together these used 65 vCPU-minutes.", "Of these, the runs added for a study of the band edges with spin–orbit coupling (methods run: r²SCAN, r²SCAN+SOC) used 46 vCPU-minutes.", "A calculation may also rest on runs that weren't added for it."]}}